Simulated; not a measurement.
{"material": "amorphous SiO₂/largely crystalline HfO₂ with an oxide layer of 75% Ho and 25% U", "family": "dipole layers between amorphous silica and largely crystalline hafnia", "design": {"dopant": "U", "codopant": "Ho", "share": 75}, "added_cations_1e14_per_cm2": {"Ho": 5.44, "U": 1.81}, "method": "Learned potentials made this structure. NEP89 quenched the two films, and PET-MAD relaxed them, and then, with every mass set to 25 u, melted the middle of the stack at 5000 K, held it at 3200 K for 4.5 ps, cooled it to 1400 K in 9 ps and then to 100 K, and relaxed it. r²SCAN in our DFT code at 500 eV (PAW, Γ point, dipole correction) then relaxed it for up to 12 steps, towards 0.12 eV/Å. Atoms tagged 0 stayed where the potentials put them, and those tagged 2 moved as one body. The undoped stacks' and crystalline oxides' values were calculated beforehand in our DFT code, with the same PAW files. A threshold shift is the vacuum step of a blank, which is the same stack with a layer of HfO₂, less this stack's. The learned potential is poor for open 4f shells, so it melted Y in place of Ho, and only the DFT relaxation tells the two apart. There Ho is trivalent, with its 4f electrons held in the core, so their levels are left out of the gap.", "check_against_measurements": "This method missed its check: for six elements, differences between mean shifts were 0.32 V off, where 0.25 was allowed and predicting no change gives 0.44. That supports a large change's direction, and not its size. The other quantities are unchecked. No measured shift was compared for Ho. No measured shift was compared for U.", "limits": "There is no silicon channel, gate metal or fixed charge, and the layer was put at the interface by hand. The potentials have no explicit long-range electrostatics. PET-MAD's energies favour large dipoles more than r²SCAN's do, so it probably exaggerates differences between layers. The slab's free faces can set its gap. The melt's height is fixed by an assumed volume for each oxide, which the added thickness mostly repeats.", "note": "This is one small glass. Its step scatters from glass to glass by 0.6 to 1.2 V, depending on the layer, so only the mean of many is a prediction. A state's shares are as our DFT code divides it among the atoms, and another division would give other shares.", "caution": "Some of these results are doubtful; see the notes after them.", "zero_of_the_shifts": "The blank only adds HfO₂ to HfO₂, which should shift nothing, yet its vacuum step lies 0.26 ± 0.05 V from that of the stack with no layer, for an unknown cause. So the zero of these shifts is unsure by about that much, and those from the blank were mostly more negative than the measured ones. This layer's mean shift is negative from the blank and positive from the stack with no layer, so the calculation doesn't show which way it moves a threshold.", "threshold_shift_of_all_cells_V": {"mean": -0.225, "standard_error": 0.073, "cells": 126, "mean_from_the_stack_with_no_layer": 0.042}, "r2SCAN": {"vacuum_step_hafnia_less_silica_eV": -2.6, "slab_gap_eV": 1.372, "highest_filled_state_shares": {"O": 0.95, "Si": 0.03, "Hf": 0.0, "U": 0.0, "Ho": 0.01}, "lowest_empty_state_shares": {"O": 0.09, "Si": 0.0, "Hf": 0.0, "U": 0.9, "Ho": 0.0}, "threshold_shift_V": 1.716, "largest_force_left_eV_per_angstrom": 0.114, "dopants": {"Ho": {"effective_coordination_number": 4.53, "oxygen_bond_angstrom": 2.199, "share_of_its_oxygens_on_Si": 0.19, "share_of_its_oxygens_on_Hf": 0.73}, "U": {"effective_coordination_number": 3.84, "oxygen_bond_angstrom": 2.005, "share_of_its_oxygens_on_Si": 0.0, "share_of_its_oxygens_on_Hf": 0.78}}, "Si_O_Si_bridges": 45, "oxygens_on_one_Si": 6, "O_O_bonds": 0}, "structure_from_the_learned_potentials": {"cell_angstrom": [10.5, 10.5, 29.0], "elements": "O Si O O O O Si O O O Si O O Si O O Si Si Si O O Si O O O Si Si O Si O O O Si O O Si Si O O Si O Si O Si O O O O Si Si O O Si O O Si O O Si O O O O O O O Si O O O Si O O O Hf O O O O O Hf O O Hf O O Hf O O O Hf O O O Hf O O O Hf O Hf O O O O O O O O O O O Hf O O Hf Hf Hf O O Hf O O Hf Hf Hf Hf Hf Hf Hf O O O Hf Hf Hf O O O O O O Hf O O U Ho O Ho O O Ho O O O O O O O O Ho O O Ho O U Ho", "tags": "01001000101100110111010010110011010010011000100000010010000101110110111111221222111211221221211221211122211212222211212222212122211111112111121211111111111111111111111", "positions_angstrom": [[7.891, 5.193, 6.17], [9.26, 1.987, 10.528], [6.822, 0.282, 7.9], [1.609, 0.13, 7.851], [4.053, 2.67, 9.589], [0.536, 1.276, 5.729], [8.693, 3.921, 6.834], [8.406, 7.182, 7.872], [4.625, 8.854, 11.8], [0.491, 7.145, 7.764], [8.766, 4.725, 9.914], [7.876, 1.783, 9.702], [2.058, 3.404, 5.22], [9.74, 7.282, 8.81], [0.641, 6.762, 11.653], [6.659, 8.764, 9.939], [4.563, 2.6, 8.109], [3.34, 8.094, 11.204], [1.874, 5.731, 11.38], [9.552, 6.098, 9.886], [5.439, 8.671, 7.603], [0.436, 8.342, 11.327], [3.94, 5.146, 5.082], [1.858, 6.798, 5.491], [2.234, 5.582, 9.749], [4.308, 0.776, 5.78], [5.808, 5.29, 10.842], [2.205, 1.17, 9.956], [6.03, 9.64, 8.754], [7.02, 7.79, 5.697], [10.148, 0.979, 15.314], [3.734, 3.54, 13.72], [7.302, 1.797, 8.166], [10.147, 8.49, 9.846], [4.41, 7.724, 5.336], [0.564, 7.515, 6.168], [6.16, 8.354, 11.483], [9.622, 7.086, 5.54], [4.414, 2.258, 5.032], [4.755, 2.851, 12.69], [10.182, 9.028, 12.538], [1.221, 1.483, 8.653], [6.127, 2.892, 8.207], [3.434, 6.524, 5.818], [7.256, 4.824, 10.336], [3.928, 3.719, 7.154], [5.436, 10.142, 5.423], [4.317, 1.161, 7.372], [8.194, 6.815, 6.291], [3.628, 3.622, 5.565], [8.135, 2.38, 6.882], [3.155, 6.63, 11.929], [0.884, 2.815, 6.15], [3.536, 6.479, 7.427], [10.284, 1.549, 9.339], [1.424, 10.497, 6.229], [8.848, 4.271, 8.395], [2.868, 0.084, 5.492], [5.616, 8.594, 5.987], [9.5, 3.6, 10.843], [0.703, 9.109, 5.91], [6.082, 6.719, 11.564], [1.551, 4.361, 12.101], [4.842, 0.089, 9.639], [10.112, 3.799, 6.061], [4.088, 1.602, 11.845], [3.541, 6.283, 9.039], [1.507, 2.741, 7.666], [4.865, 5.474, 9.53], [7.146, 9.049, 12.496], [3.809, 1.219, 10.295], [3.645, 7.792, 9.627], [8.755, 9.856, 17.484], [4.753, 3.356, 16.315], [10.176, 0.762, 22.439], [8.428, 10.146, 22.152], [6.819, 0.301, 20.307], [6.676, 9.824, 23.964], [8.427, 7.423, 21.96], [8.424, 2.173, 21.953], [8.399, 6.756, 19.471], [5.747, 0.034, 17.236], [7.927, 4.768, 18.606], [4.925, 8.677, 23.541], [3.386, 5.97, 20.345], [0.32, 3.379, 19.218], [1.425, 8.678, 23.545], [1.425, 4.9, 22.155], [7.239, 2.724, 16.307], [4.925, 10.147, 22.15], [8.425, 3.424, 23.539], [2.86, 3.318, 19.812], [8.426, 4.898, 22.152], [3.653, 0.887, 15.343], [8.62, 10.436, 19.558], [3.177, 2.131, 23.908], [3.18, 7.383, 23.917], [10.09, 1.029, 20.42], [6.676, 6.012, 22.444], [2.974, 0.554, 20.35], [1.773, 0.924, 15.911], [5.031, 5.207, 18.538], [4.923, 4.899, 22.153], [6.672, 7.384, 23.912], [6.675, 2.132, 23.906], [8.252, 8.278, 15.217], [1.535, 2.848, 15.094], [4.922, 7.424, 21.957], [6.709, 7.984, 18.602], [4.923, 2.173, 21.952], [10.172, 2.13, 23.911], [1.425, 10.148, 22.152], [3.175, 0.762, 22.438], [1.422, 7.426, 21.962], [9.432, 8.578, 19.643], [6.435, 4.375, 17.262], [8.427, 8.676, 23.543], [10.475, 8.602, 17.675], [3.174, 9.824, 23.965], [1.422, 2.175, 21.955], [4.924, 3.424, 23.538], [10.177, 9.823, 23.968], [10.173, 7.381, 23.921], [1.44, 1.74, 19.527], [10.175, 6.014, 22.446], [2.031, 8.961, 20.134], [1.424, 3.426, 23.541], [6.677, 0.761, 22.437], [3.174, 6.014, 22.445], [5.019, 7.115, 19.439], [0.959, 10.078, 18.959], [3.131, 6.064, 14.944], [3.931, 8.832, 19.668], [4.637, 3.979, 20.085], [8.578, 1.226, 16.484], [3.063, 4.083, 15.464], [6.675, 4.572, 23.966], [6.589, 6.116, 20.41], [5.68, 2.666, 19.131], [10.002, 5.785, 20.31], [9.551, 4.564, 14.318], [10.175, 4.571, 23.968], [5.522, 1.559, 15.484], [3.173, 4.572, 23.968], [4.207, 7.454, 17.45], [2.553, 7.238, 16.435], [9.026, 6.173, 15.495], [6.93, 5.949, 16.227], [0.168, 3.247, 13.243], [7.29, 0.287, 15.239], [2.072, 1.655, 17.669], [1.513, 5.198, 19.276], [5.877, 2.126, 13.634], [0.637, 7.122, 16.009], [5.316, 4.072, 11.778], [1.969, 8.956, 11.254], [8.599, 1.686, 18.468], [2.294, 5.206, 17.203], [1.52, 7.553, 18.689], [9.256, 6.962, 17.657], [8.658, 10.143, 13.367], [5.277, 8.554, 15.228], [9.399, 1.394, 12.018], [4.985, 0.526, 19.203], [1.515, 9.416, 16.448], [6.678, 8.695, 16.38], [8.851, 3.344, 19.921]]}, "structure_after_r2SCAN": {"cell_angstrom": [10.5, 10.5, 29.0], "elements": "O Si O O O O Si O O O Si O O Si O O Si Si Si O O Si O O O Si Si O Si O O O Si O O Si Si O O Si O Si O Si O O O O Si Si O O Si O O Si O O Si O O O O O O O Si O O O Si O O O Hf O O O O O Hf O O Hf O O Hf O O O Hf O O O Hf O O O Hf O Hf O O O O O O O O O O O Hf O O Hf Hf Hf O O Hf O O Hf Hf Hf Hf Hf Hf Hf O O O Hf Hf Hf O O O O O O Hf O O U Ho O Ho O O Ho O O O O O O O O Ho O O Ho O U Ho", "tags": "01001000101100110111010010110011010010011000100000010010000101110110111111221222111211221221211221211122211212222211212222212122211111112111121211111111111111111111111", "positions_angstrom": [[7.891, 5.193, 6.17], [9.254, 1.989, 10.475], [6.822, 0.282, 7.9], [1.609, 0.13, 7.851], [4.028, 2.646, 9.578], [0.536, 1.276, 5.729], [8.693, 3.921, 6.834], [8.406, 7.182, 7.872], [4.643, 8.855, 11.789], [0.491, 7.145, 7.764], [8.8, 4.739, 9.899], [7.852, 1.791, 9.71], [2.058, 3.404, 5.22], [9.74, 7.282, 8.81], [0.661, 6.796, 11.648], [6.675, 8.759, 9.926], [4.563, 2.6, 8.109], [3.359, 8.104, 11.179], [1.884, 5.749, 11.371], [9.603, 6.097, 9.89], [5.439, 8.671, 7.603], [0.463, 8.368, 11.293], [3.94, 5.146, 5.082], [1.858, 6.798, 5.491], [2.257, 5.577, 9.755], [4.308, 0.776, 5.78], [5.836, 5.304, 10.783], [2.178, 1.16, 9.971], [6.03, 9.64, 8.754], [7.02, 7.79, 5.697], [10.095, 0.96, 15.014], [3.783, 3.49, 13.562], [7.302, 1.797, 8.166], [10.144, 8.505, 9.84], [4.41, 7.724, 5.336], [0.564, 7.515, 6.168], [6.167, 8.344, 11.454], [9.622, 7.086, 5.54], [4.414, 2.258, 5.032], [4.807, 2.811, 12.536], [10.22, 9.062, 12.51], [1.221, 1.483, 8.653], [6.127, 2.892, 8.207], [3.434, 6.524, 5.818], [7.306, 4.856, 10.352], [3.928, 3.719, 7.154], [5.436, 10.142, 5.423], [4.317, 1.161, 7.372], [8.194, 6.815, 6.291], [3.628, 3.622, 5.565], [8.135, 2.38, 6.882], [3.167, 6.646, 11.908], [0.884, 2.815, 6.15], [3.536, 6.479, 7.427], [10.264, 1.543, 9.3], [1.424, 10.497, 6.229], [8.848, 4.271, 8.395], [2.868, 0.084, 5.492], [5.616, 8.594, 5.987], [9.523, 3.594, 10.824], [0.703, 9.109, 5.91], [6.082, 6.713, 11.553], [1.524, 4.408, 12.137], [4.824, 0.052, 9.615], [10.112, 3.799, 6.061], [4.123, 1.529, 11.788], [3.553, 6.282, 9.023], [1.507, 2.741, 7.666], [4.902, 5.49, 9.476], [7.177, 9.022, 12.455], [3.792, 1.176, 10.246], [3.66, 7.791, 9.614], [8.717, 9.906, 17.2], [4.693, 3.352, 16.106], [10.157, 0.815, 22.081], [8.409, 10.199, 21.794], [6.79, 0.317, 19.97], [6.657, 9.877, 23.606], [8.408, 7.476, 21.602], [8.405, 2.226, 21.594], [8.375, 6.772, 19.134], [5.594, 0.001, 16.958], [7.886, 4.781, 18.301], [4.906, 8.73, 23.183], [3.363, 6.016, 19.993], [0.304, 3.427, 18.844], [1.406, 8.731, 23.186], [1.406, 4.953, 21.796], [7.18, 2.723, 16.068], [4.906, 10.2, 21.791], [8.406, 3.477, 23.18], [2.819, 3.371, 19.465], [8.407, 4.951, 21.794], [3.615, 0.874, 15.02], [8.605, 10.462, 19.252], [3.158, 2.184, 23.55], [3.161, 7.436, 23.559], [10.091, 1.071, 20.076], [6.656, 6.064, 22.085], [2.937, 0.599, 19.993], [1.748, 0.908, 15.564], [5.017, 5.236, 18.217], [4.904, 4.952, 21.795], [6.653, 7.436, 23.554], [6.656, 2.185, 23.548], [8.26, 8.346, 15.05], [1.491, 2.838, 14.828], [4.903, 7.477, 21.599], [6.711, 8.053, 18.288], [4.904, 2.226, 21.594], [10.153, 2.183, 23.553], [1.406, 10.201, 21.794], [3.156, 0.815, 22.079], [1.403, 7.479, 21.604], [9.428, 8.592, 19.294], [6.399, 4.399, 16.941], [8.408, 8.729, 23.185], [10.401, 8.621, 17.311], [3.155, 9.877, 23.606], [1.403, 2.228, 21.596], [4.905, 3.477, 23.18], [10.158, 9.876, 23.61], [10.154, 7.434, 23.562], [1.415, 1.788, 19.149], [10.156, 6.067, 22.088], [1.98, 9.013, 19.769], [1.405, 3.479, 23.182], [6.658, 0.814, 22.078], [3.155, 6.067, 22.087], [4.978, 7.15, 19.083], [0.909, 10.116, 18.592], [3.121, 6.052, 14.692], [3.883, 8.866, 19.332], [4.606, 3.994, 19.742], [8.555, 1.277, 16.211], [3.018, 4.061, 15.217], [6.656, 4.625, 23.608], [6.56, 6.177, 20.061], [5.631, 2.661, 18.819], [9.987, 5.808, 19.963], [9.443, 4.445, 14.255], [10.156, 4.624, 23.61], [5.465, 1.56, 15.272], [3.154, 4.625, 23.61], [4.245, 7.518, 17.092], [2.52, 7.263, 16.116], [8.97, 6.209, 15.185], [6.894, 5.976, 15.909], [0.073, 3.217, 13.094], [7.241, 0.28, 15.067], [2.057, 1.665, 17.307], [1.484, 5.241, 18.982], [5.962, 2.124, 13.463], [0.601, 7.118, 15.695], [5.338, 4.051, 11.659], [1.996, 8.978, 11.238], [8.579, 1.723, 18.189], [2.287, 5.282, 16.931], [1.492, 7.586, 18.325], [9.221, 6.958, 17.32], [8.672, 10.179, 13.244], [5.292, 8.632, 14.868], [9.397, 1.392, 11.962], [4.946, 0.53, 18.931], [1.513, 9.393, 16.137], [6.594, 8.699, 16.121], [8.862, 3.386, 19.58]]}, "notes_on_the_results": {"known_limit": "Where our DFT code holds a lanthanide's 4f shell in the core, it uses pslibrary's PAW files with an added f projector. That projector was set by agreement with VASP, so a repeat in VASP isn't wholly independent. "}, "run_times": ["melt and quench of 2 cells with the learned potential PET-MAD, 64 runs (167 atoms): 2,405 to 5,706 s each on 4 vCPUs (AMD EPYC, Intel Xeon).", "r²SCAN relaxation in our DFT code, 128 runs (167 atoms): 357 to 2,439 s each on 16 vCPUs (AMD EPYC, Intel Xeon).", "HSE06 single point in our DFT code, 4 runs (167 atoms): 671 to 1,507 s each on 16 vCPUs (AMD EPYC, Intel Xeon)."]}